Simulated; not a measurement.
{"formula": "CsZn2In2F7", "space_group": "R32", "property": "electric field gradients and quadrupole couplings", "method": {"name": "r²SCAN", "program": "dft", "known_error": "In our tests on 74 crystals, 83 quadrupole couplings of various elements lay typically 10% from the measured ones, and within 25% four times in five, though small ones can be far off."}, "notes": ["The gradients are for atoms at rest. Vzz is the tensor's principal value of largest size. A coupling is the size of eQVzz/h, for the isotope's tabulated quadrupole moment Q (Stone, IAEA, INDC(NDS)-0833, 2021). A site's number counts its element's sites in the structure's order.", "Spin–orbit coupling is left out, which can move the gradients at and beside In. In our tests it moved some heavy elements' by next to nothing, and Bi's in Bi₂Se₃ by over half.", "The remaining notes are on the crystal's structure and ground state.", "The gap of a halide in r²SCAN is typically 25 to 35% too narrow, by our tests."], "structure": {"cell": {"a": 5.997, "c": 23.556}, "sites": [["Cs", "3a", 0, 0, 0], ["Zn", "6c", 0, 0, 0.4183], ["In", "6c", 0, 0, 0.2023], ["F", "3b", 0, 0, 0.5], ["F", "18f", 0.0163, 0.4698, 0.9344]], "relaxed_in": "r²SCAN", "starting_structure": "a calculated one from the Alexandria database"}, "values": {"sites": {"Cs": {"Vzz_1e21_V_per_m2": 5.67, "asymmetry": 0.0, "isotope": "133Cs", "quadrupole_coupling_size_MHz": 0.471, "highest_NQR_line_MHz": 0.101}, "Zn": {"Vzz_1e21_V_per_m2": 3.83, "asymmetry": 0.0, "isotope": "67Zn", "quadrupole_coupling_size_MHz": 11.3, "highest_NQR_line_MHz": 3.39}, "In": {"Vzz_1e21_V_per_m2": -13.9, "asymmetry": 0.0, "Vzz_axis": "along c", "isotope": "115In", "quadrupole_coupling_size_MHz": 259, "highest_NQR_line_MHz": 43.1}, "F1": {"Vzz_1e21_V_per_m2": 11.8, "asymmetry": 0.0}, "F2": {"Vzz_1e21_V_per_m2": 7.77, "asymmetry": 0.38}}}, "ground_state": {"method": "r²SCAN", "program": "dft", "energy_above_hull_meV_per_atom": 94, "magnetic_order": "none"}, "notes_on_the_results": {"notes": ["By Löwdin's projections, In's p orbital along the axis of Vzz holds 0.38 electrons, and the two across it 0.26 each on average. These counts move charge from anions to cations, so they compare only between sites with like neighbours, and to about 0.03 electron. In our tests an imbalance of under 0.2 electron followed the gradient poorly."]}, "run_times": {"this_property": ["r²SCAN single point with electric field gradients (12 atoms, 196 k-points): 32 s on 4 vCPUs (Intel Xeon).", "r²SCAN single point (12 atoms, 196 k-points): 36 s on 4 vCPUs (Intel Xeon).", "Together these used 4.5 vCPU-minutes."]}}